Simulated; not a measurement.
{"formula": "K2Zn(H2P2O7)2·2H2O", "space_group": "P-1", "property": "orbital make-up of the electronic states", "method": {"name": "r²SCAN, with Löwdin's projections of the states", "program": "our DFT code", "known_error": "In our tests on 61 crystals, our DFT code and VASP agreed within 0.05 eV on a centre and 1 point on a share nine times in ten, but another choice of orbitals often changes a share by 10 to 60% of itself, and typically moves a centre by 0.1 eV, or by 0.3 for an early metal's d and 0.7 for a metal's p."}, "notes": ["Our DFT code projects the states on free atoms' orbitals, made orthogonal by Löwdin's method, and our own script averages over energy, so counts and shares are approximate.", "A shell's centre is the mean energy of the middle 80% of its filled states, over all its element's atoms, and its marks are the means around their 10% and 90% points. Its count includes its share of the bonds, so a formally empty shell has one too.", "What a shell has below the lowest energy that is counted, as in the 2s bands of N, O and F, is left out, so its count can be short.", "In our tests against measurement (in arXiv:1505.05245 and arXiv:2007.11150), r²SCAN put the d states of Zn and Cd 1.6 to 3.2 eV too high.", "Energies are from the valence-band top, and states are counted down to −12 eV, or −17 for K 3p and Zn 3d. A shell may have gaps between its marks, so its centre is a mean and needn't be a level. Weight in a distant band can pull a mark far out, and the centre too.", "The shares of the highest filled and the lowest empty state are means over any states that are degenerate with them. Those within 0.3 eV can differ, since a flatter band nearby can outweigh that state.", "The remaining notes are on the crystal's structure and ground state.", "The gap in r²SCAN is typically 20 to 30% too narrow, by our tests."], "caution": "Some of these results are doubtful; see the notes after them.", "structure": {"cell": {"a": 6.835, "b": 7.364, "c": 7.549, "alpha": 80.39, "beta": 72.46, "gamma": 82.96}, "sites": [["K", "2i", 0.3898, 0.7611, 0.2008], ["Zn", "1a", 0, 0, 0], ["H", "2i", 0.113, 0.3133, 0.7837], ["H", "2i", 0.1278, 0.1747, 0.642], ["H", "2i", 0.2508, 0.4529, 0.0315], ["H", "2i", 0.4477, 0.2259, 0.4266], ["P", "2i", 0.179, 0.2232, 0.2539], ["P", "2i", 0.2502, 0.6873, 0.7409], ["O", "2i", 0.0487, 0.2084, 0.7657], ["O", "2i", 0.0626, 0.7345, 0.6484], ["O", "2i", 0.2079, 0.1046, 0.1027], ["O", "2i", 0.2432, 0.8242, 0.8697], ["O", "2i", 0.2417, 0.488, 0.8317], ["O", "2i", 0.2661, 0.1433, 0.413], ["O", "2i", 0.2671, 0.4153, 0.1639], ["O", "2i", 0.4343, 0.7099, 0.5591]], "relaxed_in": "r²SCAN", "starting_structure": "a measured one from the Crystallography Open Database"}, "values": {"filled_shells": {"K 3p": {"electrons_per_atom": 6.0, "centre_eV": -10.8, "lower_mark_eV": -10.8, "upper_mark_eV": -10.7}, "Zn 3d": {"electrons_per_atom": 10.0, "centre_eV": -3.05, "lower_mark_eV": -4.7, "upper_mark_eV": -0.9}, "H 1s": {"electrons_per_atom": 0.4, "centre_eV": -6.89, "lower_mark_eV": -8.8, "upper_mark_eV": -4.0}, "P 3p": {"electrons_per_atom": 1.1, "centre_eV": -5.23, "lower_mark_eV": -8.9, "upper_mark_eV": -2.1}, "O 2p": {"electrons_per_atom": 5.1, "centre_eV": -2.91, "lower_mark_eV": -7.1, "upper_mark_eV": -0.5}}, "shares_within_0.3_eV_of_the_valence_band_top_percent": {"O 2p": 86, "Zn 3d": 11, "P 3p": 1, "the rest": 2}, "shares_within_0.3_eV_of_the_conduction_band_bottom_percent": {"H 1s": 10, "O 2p": 3, "the rest": 86}, "shares_of_the_highest_filled_state_percent": {"O 2p": 84, "Zn 3d": 14, "the rest": 2}, "shares_of_the_lowest_empty_state_percent": {"H 1s": 10, "O 2p": 2, "the rest": 88}}, "ground_state": {"method": "r²SCAN", "program": "our DFT code", "energy_above_hull_meV_per_atom": 0, "magnetic_order": "none"}, "notes_on_the_results": {"notes": ["The highest energy at which K 3p holds most of the states is −10.69 eV, and the next band begins 0.30 eV above that.", "The rest of the states lies in shells that aren't named, such as most elements' outer s, or in no orbital, as between the atoms. At the conduction-band bottom it is so large that the named shells are a poor description. Most metals' empty p shells aren't projected on, so their neighbours' counts and shares take in part of that weight."]}, "run_times": {"this_property": ["Our DFT code, r²SCAN single point with density of states (31 atoms, 4×4×4 k-mesh, 576-point k-mesh for the density of states): 73 s on 16 vCPUs (AMD EPYC)."]}}